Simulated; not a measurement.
{"formula": "TiMoZn4", "space_group": "F-43m", "property": "Bader charges", "method": {"name": "r²SCAN, with Bader's analysis of the density", "program": "our DFT code", "known_error": "In our tests on over 100 crystals, our DFT code's and VASP's mean charges of an element differed by 0.01 e in the median, and by about 0.3 e at most, in perchlorates, where our DFT code's match a calculation with all the electrons."}, "notes": ["A Bader charge is not an oxidation state: in a salt it's usually smaller, and in an alloy it also counts how the atoms share the space.", "Our own script averages the atoms' charges, and gives any maximum of the density on a bond between two like atoms of a non-metal or metalloid to those atoms.", "Electrons between the atoms, as in an electride, count as an atom's unless the density has a maximum there."], "values": {"mean_charges_e": {"Ti": 1.3, "Mo": -0.09, "Zn": -0.3}, "mean_basin_volumes_Å3": {"Ti": 11.2, "Mo": 19.1, "Zn": 13.5}}, "structure": {"cell": {"a": 6.958}, "sites": [["Ti", "4a", 0, 0, 0], ["Mo", "4c", 0.25, 0.25, 0.25], ["Zn", "16e", 0.6247, 0.6247, 0.6247]], "relaxed_in": "r²SCAN", "starting_structure": "a calculated one from the Alexandria database"}, "ground_state": {"method": "r²SCAN", "program": "our DFT code", "energy_above_hull_meV_per_atom": 30, "magnetic_order": "none"}, "run_times": {"this_property": ["Our DFT code, r²SCAN single point with Bader charges (6 atoms, 1,024 k-points): 14 s on 4 vCPUs (AMD EPYC)."]}}